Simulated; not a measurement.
{"formula": "Ni2RuSe4", "space_group": "P-1", "property": "relaxed structure and formation energy", "method": {"name": "r²SCAN", "program": "dft", "known_error": "On compounds other than oxides and halides in our tests, it missed measured formation enthalpies by 0.06 eV per atom and volumes by 1.6% on average. Its competing phases and elements may have used any of our builds. Put on one zero, their energies agreed within 0.13 meV per atom in nine of ten, but about one magnetic run in fifty ended in another state."}, "notes": ["A learned potential took the relaxation's first steps, and DFT finished it. No distortion of lower symmetry was looked for, except any that an order of spins or orbitals brings, so the crystal may be unstable against one.", "The hull is built from a list of measured and predicted phases of these elements, in the same method. Most of those were relaxed by a learned potential and then loosely by DFT, which in a few left the potential's cell as it was.", "In our tests the cohesive energies of 22 transition metals missed by 0.4 eV per atom on average, and a compound carries its elements' errors in proportion.", "The states at the Fermi level are averaged over about 0.1 eV.", "A label such as Se1 counts that element's sites, in the structure's order.", "Our list of phases has no other structure of this formula, so none was compared."], "values": {"formation_energy_eV_per_atom": -0.35, "energy_above_hull_meV_per_atom": 74, "cohesive_energy_eV_per_atom": 4.02, "band_gap_eV": 0.0, "states_at_fermi_level_per_eV_per_atom": 0.54, "unenhanced_sommerfeld_coefficient_mJ_per_K2_per_mol_of_atoms": 1.28, "density_g_per_cm3": 7.34, "volume_Å3_per_atom": 17.28, "magnetic_order": "none", "dimensions_of_bonding": 3, "is_polar": false, "nearest_neighbours_Å": {"Ni–Se": 2.34, "Ru–Se": 2.48}, "neighbours": {"Ni": "5 Se at 2.34 to 2.41 Å and 1 Ru at 2.91 Å [NiSe₅ square pyramid]", "Ru": "6 Se (2 at 2.48, 2 at 2.50 and 2 at 2.51 Å) and 2 Ni at 2.91 Å [RuSe₆ octahedron, angles 78 to 102°]", "Se1": "3 Ni (1 at 2.34, 1 at 2.37 and 1 at 2.39 Å) and 1 Ru at 2.50 Å", "Se2": "2 Ni at 2.35 and 2.41 Å and 2 Ru at 2.48 and 2.51 Å"}, "shortest_distances_of_other_pairs_Å": {"Ni–Ni": 2.95, "Ru–Ru": 3.87}, "lowest_mixture_of_other_formulas": [{"formula": "NiSe", "space_group": "P6_3/mmc", "share_of_atoms": 0.571, "formation_energy_eV_per_atom": -0.348, "structure_is_from": "the Materials Project"}, {"formula": "RuSe2", "space_group": "Pa-3", "share_of_atoms": 0.429, "formation_energy_eV_per_atom": -0.524, "structure_is_from": "the Materials Project"}], "energy_above_that_mixture_meV_per_atom": 74}, "structure": {"cell": {"a": 3.865, "b": 5.971, "c": 6.055, "alpha": 63.09, "beta": 86.67, "gamma": 76.46}, "sites": [["Ni", "2i", 0.3499, 0.4606, 0.305], ["Ru", "1a", 0, 0, 0], ["Se", "2i", 0.0922, 0.7516, 0.4621], ["Se", "2i", 0.4101, 0.249, 0.0426]], "relaxed_in": "r²SCAN", "before_relaxation": {"source": "a calculated one from the Alexandria database", "space_group": "P-1", "cell": {"a": 3.923, "b": 5.931, "c": 6.089, "alpha": 63.3, "beta": 87.28, "gamma": 76.31}, "sites": [["Ni", "2i", 0.361, 0.4579, 0.311], ["Ru", "1a", 0, 0, 0], ["Se", "2i", 0.0811, 0.757, 0.4625], ["Se", "2i", 0.4101, 0.2495, 0.0415]]}}, "notes_on_the_results": {"notes": ["Through its 5 Se, Ni shares edges with 3 Ni and 1 Ru, and corners with 2 Ni (Ni–Se–Ni 109°) and 5 Ru. Through its 6 Se, Ru shares edges with 2 Ni and 2 Ru, and corners with 10 Ni.", "The formation energy is relative to ferromagnetic fcc Ni, hcp Ru and trigonal Se.", "No lower state came from starting with parallel or opposed spins."]}, "run_times": {"relaxation_and_ground_state": ["The learned potential PET-OMat, first guess at the structure, which DFT may not use (7 atoms): 9 s on 4 vCPUs (Intel Xeon).", "r²SCAN single point (7 atoms, 80 k-points, spin-polarised): 20 s on 4 vCPUs (AMD EPYC).", "r²SCAN single point, 11 runs: from 9 s (7 atoms, 420 k-points, light settings) to 61 s (14 atoms, 210 k-points, spin-polarised, light settings) on 16 vCPUs (AMD EPYC), summing to 4.6 min.", "r²SCAN relaxation (7 atoms, 360 k-points, 6 steps): 15 s on 16 vCPUs (AMD EPYC).", "r²SCAN single point with band energies (7 atoms, 420 k-points, bands at 984 k-points): 21 s on 16 vCPUs (AMD EPYC).", "Together these used 85 vCPU-minutes."]}}